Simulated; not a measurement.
{"formula": "NaTl2TaS4", "space_group": "Pmn2_1", "property": "relaxed structure and formation energy", "method": {"name": "r²SCAN+rVV10", "program": "our DFT code", "known_error": "On layered crystals in our tests, it missed measured formation enthalpies by 0.08 eV per atom and volumes by 1.9% on average. Its competing phases and elements may have used any of our builds. Put on one zero, their energies agreed within 0.13 meV per atom in nine of ten, but about one magnetic run in fifty ended in another state."}, "notes": ["A learned potential took the relaxation's first steps, and DFT finished it. No distortion of lower symmetry was looked for, except any that an order of spins or orbitals brings, so the crystal may be unstable against one.", "The values with spin–orbit coupling rest on a further run, with no atom moved. All the others leave it out. In our tests on six compounds, our DFT code and VASP differed by 0.01 eV per atom on average in the coupling's effect on the formation energy.", "The hull is built from a list of measured and predicted phases of these elements, in the same method. Most of those were relaxed by a learned potential and then loosely by DFT, which in a few left the potential's cell as it was.", "In our tests the cohesive energies of 22 transition metals missed by 0.4 eV per atom on average, and a compound carries its elements' errors in proportion.", "Without spin–orbit coupling, which lowers free atoms of Tl, Pb, Bi and Po, the cohesive energy is too high.", "A label such as S1 counts that element's sites, in the structure's order.", "The formation energy is relative to bcc Na, hcp Tl, bcc Ta and orthorhombic S₈.", "Our list of phases has no other structure of this formula, so none was compared.", "The gap in r²SCAN+rVV10 is typically 20 to 30% too narrow, by our tests.", "With spin–orbit coupling a gap in r²SCAN+rVV10 is usually too narrow, so it needn't be nearer the real one than the gap without."], "structure": {"cell": {"a": 8.259, "b": 9.307, "c": 6.101}, "sites": [["Na", "2a", 0, 0.1059, 0], ["Tl", "4b", 0.2085, 0.3509, 0.4754], ["Ta", "2a", 0, 0.8298, 0.5787], ["S", "2a", 0, 0.0656, 0.4833], ["S", "2a", 0, 0.8144, 0.9523], ["S", "4b", 0.2308, 0.7102, 0.4822]], "relaxed_in": "r²SCAN+rVV10", "before_relaxation": {"source": "a calculated one from the Alexandria database", "space_group": "Pmn2_1", "cell": {"a": 8.589, "b": 9.356, "c": 6.308}, "sites": [["Na", "2a", 0, 0.1165, 0], ["Tl", "4b", 0.2161, 0.3396, 0.4691], ["Ta", "2a", 0, 0.8326, 0.5777], ["S", "2a", 0, 0.0664, 0.4726], ["S", "2a", 0, 0.8246, 0.9419], ["S", "4b", 0.2227, 0.7118, 0.485]]}}, "values": {"formation_energy_eV_per_atom": -0.916, "energy_above_hull_meV_per_atom": 57, "cohesive_energy_eV_per_atom": 4.23, "band_gap_eV": 2.44, "gap_is_direct": false, "least_direct_gap_eV": 2.58, "density_g_per_cm3": 5.25, "volume_Å3_per_atom": 29.31, "magnetic_order": "none", "formation_energy_with_spin_orbit_eV_per_atom": -0.879, "band_gap_with_spin_orbit_eV": 2.3, "least_direct_gap_with_spin_orbit_eV": 2.3, "dimensions_of_bonding": 2, "is_polar": true, "nearest_neighbours_Å": {"Ta–S": 2.27, "Na–S": 2.73, "Tl–S": 2.86}, "neighbours": {"Na": "5 S at 2.73 to 3.17 Å [distorted NaS₅ trigonal bipyramid]", "Tl": "5 S at 2.86 to 3.35 Å and 1 Tl at 3.44 Å", "Ta": "4 S (1 at 2.27, 1 at 2.28 and 2 at 2.29 Å) [TaS₄ tetrahedron, angles 103 to 114°]", "S1": "1 Ta at 2.27 Å, 2 Na at 2.97 and 3.17 Å and 2 Tl at 3.16 Å", "S2": "1 Ta at 2.28 Å, 1 Na at 2.73 Å and 2 Tl at 2.86 Å", "S3": "1 Ta at 2.29 Å, 1 Na at 2.81 Å and 3 Tl (1 at 3.10, 1 at 3.18 and 1 at 3.35 Å)"}, "shortest_distances_of_other_pairs_Å": {"Na–Ta": 3.63, "Tl–Ta": 3.81}, "lowest_mixture_of_other_formulas": [{"formula": "Tl3TaS4", "space_group": "I-43m", "share_of_atoms": 0.667, "formation_energy_eV_per_atom": -0.79, "structure_is_from": "the Materials Project"}, {"formula": "Na3TaS4", "space_group": "Fdd2", "share_of_atoms": 0.333, "formation_energy_eV_per_atom": -1.339, "structure_is_from": "the Materials Project"}], "energy_above_that_mixture_meV_per_atom": 57}, "notes_on_the_results": {"notes": ["Through its 5 S, Na shares edges with 4 Tl and 1 Ta, and corners with 2 Na (Na–S–Na 166°), 4 Tl and 3 Ta. Through its 5 S, Tl shares edges with 2 Na, 2 Tl and 1 Ta, and corners with 2 Na, 4 Tl (Tl–S–Tl 66 to 152°) and 3 Ta. Through its 4 S, Ta shares edges with 1 Na and 2 Tl, and corners with 3 Na and 6 Tl.", "The strongest bonds, judged by their lengths, form layers, and the shortest contact between those is Tl–S at 3.35 Å.", "No moments survive from a start with parallel spins.", "The band gap is indirect, from the zone-boundary point k = (0.5, 0, 0.5) to the zone-boundary point k = (0, 0.5, 0). The least direct gap lies at a point near k = (0, 0, 0.4). Here k is in the reciprocal axes of the conventional cell."]}, "run_times": {"relaxation_and_ground_state": ["The learned potential PET-MAD, first guess at the structure, which DFT may not use (16 atoms): 18 s on 4 vCPUs (AMD EPYC).", "Our DFT code, r²SCAN+rVV10 single point, 2 runs (16 atoms): 15 s (16 k-points) and 51 s (24 k-points, spin-polarised) on 4 vCPUs (Intel Xeon).", "Our DFT code, r²SCAN+rVV10 relaxation, 2 runs (16 atoms): 17 s (90 k-points, 2 steps) and 23 s (24 k-points, 8 steps) on 16 vCPUs (Intel Xeon).", "Our DFT code, r²SCAN+rVV10 single point with band energies, 2 runs (16 atoms, 24 k-points): 20 s (bands at 50 k-points) and 37 s (bands at 58 k-points) on 16 vCPUs (Intel Xeon).", "Our DFT code, r²SCAN+rVV10 single point with band energies (16 atoms, 24 k-points, bands at 10 k-points): 29 s on 4 vCPUs (Intel Xeon).", "Our DFT code, r²SCAN+rVV10+SOC single point with band energies, 2 runs (16 atoms, 16 k-points): 30 s (bands at 13 k-points) and 39 s (with a search for the band edges over many further k-points) on 16 vCPUs (Intel Xeon).", "Together these used 52 vCPU-minutes."]}}